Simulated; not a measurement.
{"material": "ScB₂ on AlP(110)", "family": "metallic compounds on III–V and II–VI semiconductors", "design": {"semiconductor": "AlP", "face": "(110)", "contact": "ScB2"}, "name": "ScB₂ on AlP(110)", "semiconductor": "AlP", "semiconductor_face": "(110)", "contact": "ScB2", "contact_structure": "relaxed from COD 1510831", "contact_space_group": "P6/mmm", "spin": "none, so any magnetic order is left out", "terminating_element": null, "segregated_element": null, "method": "Periodic cells of alternating semiconductor and contact, each with two interfaces and its own orientation of the contact, which takes the strain. The learned potential PET-MAD chose each cell's endings and arrangement. Our DFT code then relaxed all but the semiconductor's middle in r²SCAN (PAW, 480 eV). A barrier joins r²SCAN's Fermi level to the bulk's HSE06 band edges through the electrostatic potential in that middle, with spin–orbit coupling in the valence edge. It and the interface energy are means of the cell's two interfaces. The interface energy is against the bulk semiconductor and the strained contact, whose strain energy is the learned potential's, at the chemical potentials given, which are in the middle of any range that is left free, and against the pure element for any added atoms. That with no reservoir has each cell at the potentials that favour it least, of those that the two crystals allow. A relaxation has settled once its forces are under 0.12 eV/Å and the next step promises under 0.03 eV, or once they are under 0.35 eV/Å and two steps have gained under 0.03 eV.", "check_against_measurements": {"summary": "This method failed its comparison with measurements on such contacts. Against 47 published barriers of cleanly laid contacts on III–V crystals, nearly all pure metals and two on an antimony-covered face, it was 0.30 eV off (root mean square), and 0.19 eV too low on average. The difference between two contacts on one crystal was 0.22 eV off, which is worse than the 0.17 eV of predicting none, though the difference between two semiconductors under one metal did beat that. These compounds, the ordered alloys and interface energies are unchecked. So these values are this method's, and aren't known to be a real contact's.", "properties": {}}, "notes": ["every interface is clean and at 0 K; the search lets the outer 3 to 4 Å of each crystal mix, which for a reactive metal can take up most or all of the contact, as that may be only 11 Å thick", "the search is short and can miss the lowest arrangement, and the barriers have no image lowering or band bending", "the k-mesh is shifted to leave out the zone's centre, so states at a band's very edge aren't sampled; a negative barrier means that the Fermi level lies in the band, and its size is rough", "VASP supplied the band edges' small steps from the k-mesh to the true extrema, and the spin–orbit shift"], "caution": "Some of these results are doubtful; see the notes after them.", "electron_barrier_eV": 0.66, "hole_barrier_eV": 1.6, "hse06_band_gap_eV": 2.26, "interface_energy_J_per_m2": 1.32, "interface_energy_with_no_reservoir_J_per_m2": 2.81, "values_are": "means over the cells", "cells_without_a_result": 0, "barrier_standard_error_eV": 0.08, "barrier_standard_error_is": "from the 0.14 eV by which such a contact's cells usually scatter", "chemical_potentials_against_the_elements_eV": {"Al": -0.75, "P": -0.75, "Sc": -1.37, "B": -0.69}, "cells": [{"contact_face": "(0001)", "contact_strains_percent": [0.5, -1.5], "area_angstrom2": 84.7, "formula": "Al58B80P62Sc50", "electron_barrier_eV": 0.66, "hole_barrier_eV": 1.6, "interface_energy_J_per_m2": 1.32, "k_mesh": [6, 2, 1], "largest_force_eV_per_angstrom": 0.067, "relaxation_settled": true, "thickest_mixed_layer_angstrom": 0.0, "contact_atoms": 130, "contact_atoms_over_3.6_angstrom_from_the_semiconductors": 108, "structure_from_the_learned_potential": {"lattice_angstrom": [[0.0, 5.472, 0.0], [-15.477, 0.0, 0.0], [-0.78, -0.006, 45.588]], "species": ["B", "B", "B", "B", "B", "B", "B", "B", "B", "B", "B", "B", "B", "B", "B", "B", "B", "B", "B", "B", "Sc", "Sc", "Sc", "Sc", "Sc", "Sc", "Sc", "Sc", "Sc", "Sc", "P", "P", "P", "P", "P", "Al", "Al", "Al", "P", "Al", "Al", "Al", "Al", "P", "P", "P", "Al", "P", "P", "P", "P", "Al", "Al", "Al", "Al", "Al", "P", "Al", "Al", "P", "P", "P", "Al", "P", "Al", "P", "Al", "P", "Al", "P", "Al", "P", "Al", "P", "Al", "P", "Al", "P", "Al", "P", "Al", "P", "Al", "P", "Al", "P", "Al", "P", "Al", "P", "Al", "P", "Al", "P", "Al", "P", "Al", "P", "Al", "P", "Al", "P", "Al", "P", "Al", "P", "Al", "P", "Al", "P", "Al", "P", "Al", "P", "Al", "P", "Al", "P", "P", "P", "P", "Al", "Al", "P", "Al", "Al", "Al", "Al", "Al", "P", "P", "P", "P", "Al", "P", "P", "P", "Al", "Al", "Al", "Al", "P", "Al", "Al", "Al", "P", "P", "P", "P", "P", "Sc", "Sc", "Sc", "Sc", "Sc", "Sc", "Sc", "Sc", "Sc", "Sc", "B", "B", "B", "B", "B", "B", "B", "B", "B", "B", "B", "B", "B", "B", "B", "B", "B", "B", "B", "B", "Sc", "Sc", "Sc", "Sc", "Sc", "Sc", "Sc", "Sc", "Sc", "Sc", "B", "B", "B", "B", "B", "B", "B", "B", "B", "B", "B", "B", "B", "B", "B", "B", "B", "B", "B", "B", "Sc", "Sc", "Sc", "Sc", "Sc", "Sc", "Sc", "Sc", "Sc", "Sc", "B", "B", "B", "B", "B", "B", "B", "B", "B", "B", "B", "B", "B", "B", "B", "B", "B", "B", "B", "B", "Sc", "Sc", "Sc", "Sc", "Sc", "Sc", "Sc", "Sc", "Sc", "Sc"], "cartesian_positions_angstrom": [[-1.536, 1.23, -17.511], [-4.642, 4.81, -17.486], [-13.95, 1.224, -17.508], [-10.846, 4.808, -17.482], [-3.098, 2.122, -17.491], [-0.005, 3.975, -17.505], [-12.388, 2.114, -17.49], [-13.971, 4.863, -17.489], [-3.1, 3.915, -17.473], [-1.517, 4.867, -17.485], [-12.384, 3.91, -17.47], [-7.744, 4.8, -17.433], [-4.646, 1.206, -17.448], [-0.007, 2.144, -17.472], [-10.843, 1.2, -17.444], [-6.194, 2.092, -17.405], [-9.295, 2.09, -17.403], [-6.191, 3.886, -17.398], [-7.743, 1.182, -17.391], [-9.295, 3.884, -17.395], [-3.045, 0.279, -15.89], [-12.451, 0.266, -15.875], [-6.142, 0.221, -15.75], [-9.339, 0.22, -15.749], [-13.936, 3.054, -15.745], [-1.544, 3.069, -15.738], [-0.012, 0.442, -15.686], [-4.581, 3.0, -15.607], [-10.899, 2.997, -15.6], [-7.74, 2.986, -15.554], [-15.439, 4.204, -13.953], [-2.401, 1.568, -13.827], [-13.041, 1.593, -13.822], [-9.478, 1.682, -13.574], [-5.98, 1.673, -13.574], [-4.234, 5.439, -13.446], [-11.224, 5.453, -13.44], [-7.733, 5.462, -13.39], [0.009, 3.848, -11.793], [-2.048, 2.642, -11.756], [-13.408, 2.651, -11.75], [-5.84, 2.794, -11.51], [-9.62, 2.799, -11.508], [-3.9, 4.13, -11.527], [-11.556, 4.14, -11.523], [-7.728, 4.194, -11.425], [-15.468, 5.443, -9.864], [-1.933, 1.338, -9.772], [-13.528, 1.34, -9.77], [-5.791, 1.395, -9.614], [-9.668, 1.397, -9.613], [-3.875, 5.479, -9.605], [-11.586, 5.483, -9.601], [-7.73, 5.536, -9.519], [-1.907, 2.715, -7.798], [-13.56, 2.716, -7.797], [0.005, 4.115, -7.862], [-5.788, 2.76, -7.685], [-9.677, 2.761, -7.684], [-3.838, 4.092, -7.707], [-11.626, 4.093, -7.706], [-7.732, 4.107, -7.661], [-11.628, 0.006, -5.786], [-13.56, 1.375, -5.837], [-7.736, 0.02, -5.76], [-9.682, 1.36, -5.79], [-3.843, 0.006, -5.787], [-5.787, 1.361, -5.791], [0.003, -0.022, -5.843], [-1.911, 1.375, -5.837], [-9.673, 2.736, -3.869], [-11.608, 4.104, -3.869], [-5.804, 2.736, -3.869], [-7.738, 4.104, -3.869], [-1.935, 2.736, -3.869], [-3.869, 4.104, -3.869], [-13.542, 2.736, -3.869], [0.0, 4.104, -3.869], [-7.738, 0.0, -1.935], [-9.673, 1.368, -1.935], [-3.869, 0.0, -1.935], [-5.804, 1.368, -1.935], [0.0, 0.0, -1.935], [-1.935, 1.368, -1.935], [-11.608, 0.0, -1.935], [-13.542, 1.368, -1.935], [-5.804, 2.736, 0.0], [-7.738, 4.104, 0.0], [-1.935, 2.736, 0.0], [-3.869, 4.104, 0.0], [-13.542, 2.736, 0.0], [0.0, 4.104, 0.0], [-9.673, 2.736, 0.0], [-11.608, 4.104, 0.0], [-3.869, 0.0, 1.935], [-5.804, 1.368, 1.935], [0.0, 0.0, 1.935], [-1.935, 1.368, 1.935], [-11.608, 0.0, 1.935], [-13.542, 1.368, 1.935], [-7.738, 0.0, 1.935], [-9.673, 1.368, 1.935], [-1.935, 2.736, 3.869], [-3.869, 4.104, 3.869], [-13.542, 2.736, 3.869], [0.0, 4.104, 3.869], [-9.673, 2.736, 3.869], [-11.608, 4.104, 3.869], [-5.804, 2.736, 3.869], [-7.738, 4.104, 3.869], [-0.026, 0.003, 5.788], [-1.958, 1.371, 5.835], [-11.611, 0.017, 5.763], [-13.558, 1.357, 5.79], [-7.719, 0.002, 5.789], [-9.663, 1.357, 5.79], [-3.873, -0.026, 5.845], [-5.786, 1.371, 5.836], [-11.613, 4.1, 7.66], [-0.031, 4.085, 7.706], [-7.719, 4.084, 7.706], [-13.558, 2.753, 7.687], [-9.669, 2.752, 7.688], [-3.875, 4.107, 7.861], [-1.963, 2.707, 7.798], [-5.788, 2.707, 7.799], [-11.617, 5.524, 9.522], [-7.762, 5.469, 9.604], [-15.472, 5.472, 9.603], [-9.678, 1.384, 9.614], [-13.554, 1.386, 9.613], [-5.82, 1.328, 9.771], [-1.938, 1.328, 9.77], [-3.879, 5.433, 9.862], [-11.618, 4.176, 11.424], [-15.448, 4.121, 11.522], [-7.79, 4.117, 11.523], [-13.511, 2.782, 11.512], [-9.729, 2.779, 11.513], [-1.824, 2.634, 11.753], [-5.939, 2.63, 11.756], [-3.881, 3.832, 11.788], [-11.621, 5.451, 13.385], [-15.119, 5.436, 13.437], [-8.12, 5.427, 13.44], [-9.868, 1.661, 13.58], [-13.368, 1.665, 13.579], [-1.462, 1.572, 13.824], [-6.296, 1.562, 13.829], [-3.871, 4.196, 13.947], [-11.621, 2.974, 15.562], [-14.78, 2.986, 15.609], [-8.463, 2.986, 15.612], [-3.888, 0.426, 15.688], [-5.427, 3.048, 15.746], [-2.342, 3.047, 15.746], [-13.218, 0.208, 15.752], [-10.023, 0.208, 15.754], [-0.85, 0.258, 15.882], [-6.923, 0.258, 15.889], [-11.62, 1.17, 17.388], [-13.172, 3.874, 17.394], [-10.068, 3.873, 17.398], [-13.173, 2.079, 17.402], [-10.071, 2.079, 17.405], [-14.72, 1.19, 17.44], [-3.886, 2.13, 17.471], [-8.523, 1.191, 17.445], [-11.621, 4.787, 17.433], [-0.786, 3.901, 17.467], [-6.98, 3.901, 17.472], [-5.397, 4.854, 17.486], [-2.374, 4.854, 17.484], [-3.885, 3.964, 17.5], [-0.791, 2.107, 17.486], [-6.977, 2.107, 17.49], [-2.353, 1.215, 17.504], [-14.724, 4.796, 17.481], [-5.416, 1.216, 17.507], [-8.521, 4.795, 17.486], [-3.885, 0.291, 19.277], [-2.338, 3.021, 19.269], [-6.981, 0.275, 19.262], [-5.432, 3.02, 19.273], [-10.079, 0.261, 19.225], [-8.532, 3.001, 19.248], [-13.161, 0.261, 19.221], [-11.619, 2.993, 19.215], [-0.786, 0.276, 19.257], [-14.709, 3.002, 19.241], [-2.332, 1.19, 21.027], [-0.781, 3.922, 21.014], [-5.434, 1.189, 21.033], [-3.884, 3.926, 21.032], [-8.529, 1.179, 21.016], [-6.982, 3.92, 21.025], [-11.617, 1.177, 20.999], [-10.074, 3.914, 21.005], [-14.708, 1.182, 21.006], [-13.161, 3.915, 20.999], [-2.334, 4.836, 21.026], [-0.783, 2.098, 21.017], [-5.434, 4.835, 21.032], [-3.884, 2.102, 21.031], [-8.53, 4.827, 21.019], [-6.982, 2.095, 21.028], [-11.618, 4.823, 21.002], [-10.075, 2.088, 21.009], [-14.709, 4.83, 21.008], [-13.162, 2.089, 21.002], [-3.887, 0.278, 22.803], [-2.334, 3.016, 22.795], [-6.986, 0.272, 22.807], [-5.438, 3.012, 22.807], [-10.073, 0.268, 22.797], [-8.53, 3.006, 22.803], [-13.16, 0.272, 22.785], [-11.615, 3.006, 22.79], [-0.781, 0.278, 22.788], [-14.707, 3.012, 22.784], [-2.333, 1.192, 24.559], [-0.782, 3.928, 24.554], [-5.435, 1.184, 24.579], [-3.884, 3.925, 24.571], [-8.526, 1.179, 24.588], [-6.982, 3.917, 24.587], [-11.613, 1.181, 24.572], [-10.069, 3.916, 24.583], [-14.708, 1.19, 24.554], [-13.16, 3.922, 24.563], [-2.333, 4.838, 24.561], [-0.783, 2.104, 24.556], [-5.435, 4.832, 24.579], [-3.884, 2.1, 24.569], [-8.527, 4.825, 24.587], [-6.983, 2.092, 24.585], [-11.614, 4.828, 24.571], [-10.07, 2.089, 24.581], [-14.71, 4.836, 24.556], [-13.162, 2.096, 24.562], [-3.882, 0.281, 26.333], [-2.331, 3.026, 26.322], [-6.985, 0.266, 26.37], [-5.437, 3.007, 26.35], [-10.067, 0.264, 26.37], [-8.527, 2.996, 26.38], [-13.164, 0.277, 26.332], [-11.613, 3.004, 26.348], [-0.783, 0.295, 26.315], [-14.714, 3.024, 26.321]]}, "structure_relaxed_in_r2scan": {"lattice_angstrom": [[0.0, 5.472, 0.0], [-15.477, 0.0, 0.0], [-0.787, -0.015, 45.513]], "species": ["B", "B", "B", "B", "B", "B", "B", "B", "B", "B", "B", "B", "B", "B", "B", "B", "B", "B", "B", "B", "Sc", "Sc", "Sc", "Sc", "Sc", "Sc", "Sc", "Sc", "Sc", "Sc", "P", "P", "P", "P", "P", "Al", "Al", "Al", "P", "Al", "Al", "Al", "Al", "P", "P", "P", "Al", "P", "P", "P", "P", "Al", "Al", "Al", "Al", "Al", "P", "Al", "Al", "P", "P", "P", "Al", "P", "Al", "P", "Al", "P", "Al", "P", "Al", "P", "Al", "P", "Al", "P", "Al", "P", "Al", "P", "Al", "P", "Al", "P", "Al", "P", "Al", "P", "Al", "P", "Al", "P", "Al", "P", "Al", "P", "Al", "P", "Al", "P", "Al", "P", "Al", "P", "Al", "P", "Al", "P", "Al", "P", "Al", "P", "Al", "P", "Al", "P", "Al", "P", "P", "P", "P", "Al", "Al", "P", "Al", "Al", "Al", "Al", "Al", "P", "P", "P", "P", "Al", "P", "P", "P", "Al", "Al", "Al", "Al", "P", "Al", "Al", "Al", "P", "P", "P", "P", "P", "Sc", "Sc", "Sc", "Sc", "Sc", "Sc", "Sc", "Sc", "Sc", "Sc", "B", "B", "B", "B", "B", "B", "B", "B", "B", "B", "B", "B", "B", "B", "B", "B", "B", "B", "B", "B", "Sc", "Sc", "Sc", "Sc", "Sc", "Sc", "Sc", "Sc", "Sc", "Sc", "B", "B", "B", "B", "B", "B", "B", "B", "B", "B", "B", "B", "B", "B", "B", "B", "B", "B", "B", "B", "Sc", "Sc", "Sc", "Sc", "Sc", "Sc", "Sc", "Sc", "Sc", "Sc", "B", "B", "B", "B", "B", "B", "B", "B", "B", "B", "B", "B", "B", "B", "B", "B", "B", "B", "B", "B", "Sc", "Sc", "Sc", "Sc", "Sc", "Sc", "Sc", "Sc", "Sc", "Sc"], "cartesian_positions_angstrom": [[-1.534, 1.229, -17.498], [-4.638, 4.826, -17.468], [-13.941, 1.229, -17.5], [-10.84, 4.827, -17.472], [-3.092, 2.123, -17.456], [0.001, 3.979, -17.467], [-12.385, 2.123, -17.458], [-13.957, 4.866, -17.48], [-3.09, 3.932, -17.433], [-1.52, 4.865, -17.478], [-12.385, 3.934, -17.434], [-7.738, 4.819, -17.421], [-4.641, 1.212, -17.439], [0.0, 2.145, -17.442], [-10.836, 1.212, -17.443], [-6.188, 2.102, -17.38], [-9.289, 2.103, -17.381], [-6.188, 3.91, -17.372], [-7.739, 1.193, -17.39], [-9.288, 3.91, -17.371], [-3.045, 0.292, -15.893], [-12.432, 0.292, -15.894], [-6.142, 0.242, -15.775], [-9.335, 0.241, -15.775], [-13.932, 3.054, -15.755], [-1.542, 3.053, -15.754], [0.0, 0.418, -15.696], [-4.598, 3.017, -15.629], [-10.879, 3.018, -15.63], [-7.741, 3.003, -15.579], [-15.471, 4.153, -13.94], [-2.392, 1.538, -13.809], [-13.08, 1.54, -13.81], [-9.496, 1.625, -13.569], [-5.976, 1.625, -13.568], [-4.231, 5.41, -13.46], [-11.242, 5.411, -13.462], [-7.736, 5.428, -13.431], [0.002, 3.86, -11.773], [-2.05, 2.644, -11.758], [-13.422, 2.645, -11.758], [-5.843, 2.788, -11.528], [-9.627, 2.789, -11.529], [-3.906, 4.119, -11.531], [-11.565, 4.12, -11.532], [-7.735, 4.181, -11.45], [-15.474, 5.447, -9.867], [-1.938, 1.34, -9.764], [-13.532, 1.34, -9.765], [-5.795, 1.389, -9.622], [-9.674, 1.39, -9.624], [-3.876, 5.476, -9.621], [-11.593, 5.476, -9.622], [-7.735, 5.529, -9.55], [-1.909, 2.714, -7.806], [-13.56, 2.714, -7.806], [0.004, 4.113, -7.859], [-5.79, 2.757, -7.7], [-9.679, 2.757, -7.701], [-3.842, 4.093, -7.712], [-11.627, 4.093, -7.714], [-7.734, 4.107, -7.676], [-11.628, 0.004, -5.797], [-13.559, 1.376, -5.833], [-7.737, 0.017, -5.774], [-9.683, 1.363, -5.791], [-3.844, 0.004, -5.797], [-5.789, 1.362, -5.79], [0.003, -0.025, -5.854], [-1.912, 1.376, -5.833], [-9.673, 2.736, -3.869], [-11.608, 4.104, -3.869], [-5.804, 2.736, -3.869], [-7.738, 4.104, -3.869], [-1.935, 2.736, -3.869], [-3.869, 4.104, -3.869], [-13.542, 2.736, -3.869], [0.0, 4.104, -3.869], [-7.738, 0.0, -1.935], [-9.673, 1.368, -1.935], [-3.869, 0.0, -1.935], [-5.804, 1.368, -1.935], [0.0, 0.0, -1.935], [-1.935, 1.368, -1.935], [-11.608, 0.0, -1.935], [-13.542, 1.368, -1.935], [-5.804, 2.736, 0.0], [-7.738, 4.104, 0.0], [-1.935, 2.736, 0.0], [-3.869, 4.104, 0.0], [-13.542, 2.736, 0.0], [0.0, 4.104, 0.0], [-9.673, 2.736, 0.0], [-11.608, 4.104, 0.0], [-3.869, 0.0, 1.935], [-5.804, 1.368, 1.935], [0.0, 0.0, 1.935], [-1.935, 1.368, 1.935], [-11.608, 0.0, 1.935], [-13.542, 1.368, 1.935], [-7.738, 0.0, 1.935], [-9.673, 1.368, 1.935], [-1.935, 2.736, 3.869], [-3.869, 4.104, 3.869], [-13.542, 2.736, 3.869], [0.0, 4.104, 3.869], [-9.673, 2.736, 3.869], [-11.608, 4.104, 3.869], [-5.804, 2.736, 3.869], [-7.738, 4.104, 3.869], [-0.025, 0.002, 5.801], [-1.956, 1.376, 5.836], [-11.61, 0.015, 5.778], [-13.557, 1.362, 5.793], [-7.718, 0.002, 5.801], [-9.663, 1.362, 5.794], [-3.872, -0.027, 5.858], [-5.787, 1.376, 5.837], [-11.612, 4.105, 7.683], [-0.028, 4.091, 7.72], [-7.719, 4.091, 7.721], [-13.557, 2.753, 7.708], [-9.667, 2.752, 7.708], [-3.874, 4.111, 7.867], [-1.961, 2.71, 7.814], [-5.787, 2.71, 7.814], [-11.614, 5.524, 9.562], [-7.755, 5.47, 9.634], [-15.472, 5.471, 9.632], [-9.674, 1.384, 9.634], [-13.553, 1.385, 9.633], [-5.817, 1.336, 9.776], [-1.934, 1.337, 9.775], [-3.875, 5.442, 9.878], [-11.615, 4.175, 11.463], [-15.444, 4.114, 11.544], [-7.787, 4.112, 11.546], [-13.507, 2.782, 11.541], [-9.725, 2.78, 11.543], [-1.824, 2.639, 11.772], [-5.929, 2.637, 11.774], [-3.877, 3.853, 11.789], [-11.619, 5.418, 13.447], [-15.123, 5.403, 13.477], [-8.112, 5.399, 13.478], [-9.857, 1.615, 13.585], [-13.378, 1.618, 13.584], [-1.483, 1.533, 13.827], [-6.274, 1.529, 13.828], [-3.88, 4.143, 13.958], [-11.618, 2.991, 15.599], [-14.761, 3.005, 15.649], [-8.48, 3.007, 15.651], [-3.884, 0.405, 15.717], [-5.427, 3.043, 15.775], [-2.34, 3.039, 15.776], [-13.216, 0.23, 15.793], [-10.023, 0.229, 15.794], [-0.839, 0.279, 15.91], [-6.928, 0.281, 15.914], [-11.62, 1.181, 17.41], [-13.171, 3.897, 17.391], [-10.07, 3.898, 17.391], [-13.172, 2.09, 17.4], [-10.07, 2.09, 17.402], [-14.719, 1.198, 17.458], [-3.884, 2.131, 17.463], [-8.524, 1.2, 17.463], [-11.621, 4.806, 17.441], [-0.791, 3.919, 17.452], [-6.974, 3.921, 17.456], [-5.403, 4.853, 17.501], [-2.364, 4.852, 17.5], [-3.883, 3.966, 17.488], [-0.791, 2.11, 17.477], [-6.975, 2.112, 17.479], [-2.348, 1.215, 17.518], [-14.723, 4.813, 17.488], [-5.418, 1.217, 17.522], [-8.52, 4.815, 17.492], [-3.884, 0.294, 19.264], [-2.338, 3.025, 19.264], [-6.982, 0.278, 19.256], [-5.432, 3.025, 19.267], [-10.079, 0.265, 19.223], [-8.533, 3.013, 19.247], [-13.161, 0.266, 19.219], [-11.618, 3.005, 19.221], [-0.785, 0.278, 19.25], [-14.708, 3.013, 19.241], [-2.334, 1.198, 21.022], [-0.783, 3.933, 20.996], [-5.435, 1.197, 21.026], [-3.885, 3.936, 21.013], [-8.53, 1.191, 21.01], [-6.983, 3.932, 21.001], [-11.619, 1.188, 20.996], [-10.076, 3.927, 20.986], [-14.711, 1.192, 21.003], [-13.163, 3.928, 20.985], [-2.335, 4.837, 21.02], [-0.784, 2.098, 20.997], [-5.434, 4.837, 21.024], [-3.886, 2.102, 21.01], [-8.53, 4.832, 21.015], [-6.983, 2.096, 21.006], [-11.619, 4.828, 20.996], [-10.076, 2.09, 20.984], [-14.711, 4.832, 21.006], [-13.163, 2.091, 20.98], [-3.886, 0.28, 22.774], [-2.335, 3.017, 22.768], [-6.984, 0.275, 22.778], [-5.435, 3.014, 22.779], [-10.074, 0.272, 22.768], [-8.529, 3.012, 22.772], [-13.163, 0.275, 22.757], [-11.618, 3.012, 22.763], [-0.784, 0.28, 22.761], [-14.712, 3.014, 22.756], [-2.336, 1.197, 24.514], [-0.785, 3.936, 24.522], [-5.436, 1.191, 24.532], [-3.886, 3.932, 24.539], [-8.528, 1.187, 24.54], [-6.984, 3.927, 24.55], [-11.617, 1.19, 24.526], [-10.071, 3.926, 24.549], [-14.711, 1.196, 24.51], [-13.164, 3.931, 24.534], [-2.334, 4.836, 24.516], [-0.784, 2.101, 24.526], [-5.436, 4.832, 24.53], [-3.886, 2.097, 24.538], [-8.528, 4.827, 24.539], [-6.984, 2.091, 24.555], [-11.617, 4.831, 24.52], [-10.071, 2.089, 24.551], [-14.713, 4.836, 24.512], [-13.164, 2.095, 24.53], [-3.885, 0.277, 26.284], [-2.332, 3.023, 26.27], [-6.986, 0.264, 26.315], [-5.439, 3.011, 26.293], [-10.068, 0.263, 26.312], [-8.528, 3.003, 26.314], [-13.165, 0.276, 26.279], [-11.614, 3.011, 26.288], [-0.786, 0.292, 26.271], [-14.715, 3.023, 26.268]]}}, {"contact_face": "(0001)", "contact_strains_percent": [2.6, 0.5], "area_angstrom2": 105.9, "formula": "Al73B96P76Sc60", "electron_barrier_eV": 0.73, "hole_barrier_eV": 1.53, "interface_energy_J_per_m2": 1.26, "rough_electron_barriers_at_the_semiconductors_upper_and_lower_faces_from_the_field_in_its_middle_eV": [0.55, 0.9], "k_mesh": [6, 2, 1], "largest_force_eV_per_angstrom": 0.076, "relaxation_settled": true, "thickest_mixed_layer_angstrom": 0.0, "contact_atoms": 156, "contact_atoms_over_3.6_angstrom_from_the_semiconductors": 132, "structure_from_the_learned_potential": {"lattice_angstrom": [[0.0, 5.472, 0.0], [-19.346, 0.0, 0.0], [8.444, -2.509, 45.473]], "species": ["B", "B", "B", "B", "B", "B", "B", "B", "B", "B", "B", "B", "B", "B", "B", "B", "B", "B", "B", "B", "B", "B", "B", "B", "Sc", "Sc", "Sc", "Sc", "Sc", "Sc", "Sc", "Sc", "Sc", "Sc", "Sc", "Sc", "P", "P", "P", "P", "P", "Al", "Al", "Al", "Al", "P", "Al", "Al", "Al", "Al", "Al", "P", "P", "P", "P", "Al", "P", "P", "P", "P", "P", "Al", "Al", "Al", "Al", "Al", "Al", "P", "Al", "Al", "Al", "P", "P", "P", "P", "Al", "P", "Al", "P", "Al", "P", "Al", "P", "Al", "P", "Al", "P", "Al", "P", "Al", "P", "Al", "P", "Al", "P", "Al", "P", "Al", "P", "Al", "P", "Al", "P", "Al", "P", "Al", "P", "Al", "P", "Al", "P", "Al", "P", "Al", "P", "Al", "P", "Al", "P", "Al", "P", "Al", "P", "Al", "P", "Al", "P", "Al", "P", "Al", "P", "Al", "P", "Al", "P", "Al", "P", "Al", "P", "Al", "P", "Al", "P", "Al", "P", "P", "P", "P", "P", "P", "Al", "Al", "Al", "Al", "Al", "Al", "Al", "Al", "Al", "P", "Al", "P", "P", "P", "P", "P", "P", "P", "P", "Al", "Al", "Al", "P", "Al", "Al", "Al", "Al", "Al", "Al", "P", "P", "P", "P", "P", "P", "Sc", "Sc", "Sc", "Sc", "Sc", "Sc", "Sc", "Sc", "Sc", "Sc", "Sc", "Sc", "B", "B", "B", "B", "B", "B", "B", "B", "B", "B", "B", "B", "B", "B", "B", "B", "B", "B", "B", "B", "B", "B", "B", "B", "Sc", "Sc", "Sc", "Sc", "Sc", "Sc", "Sc", "Sc", "Sc", "Sc", "Sc", "Sc", "B", "B", "B", "B", "B", "B", "B", "B", "B", "B", "B", "B", "B", "B", "B", "B", "B", "B", "B", "B", "B", "B", "B", "B", "Sc", "Sc", "Sc", "Sc", "Sc", "Sc", "Sc", "Sc", "Sc", "Sc", "Sc", "Sc", "B", "B", "B", "B", "B", "B", "B", "B", "B", "B", "B", "B", "B", "B", "B", "B", "B", "B", "B", "B", "B", "B", "B", "B", "Sc", "Sc", "Sc", "Sc", "Sc", "Sc", "Sc", "Sc", "Sc", "Sc", "Sc", "Sc"], "cartesian_positions_angstrom": [[-18.397, 4.7, -17.421], [-8.658, 4.701, -17.415], [-0.656, 2.015, -17.427], [-7.053, 2.017, -17.421], [-2.285, 1.102, -17.426], [-5.42, 1.102, -17.423], [-7.061, 3.792, -17.409], [-0.644, 3.791, -17.415], [-18.389, 1.091, -17.384], [-8.664, 1.093, -17.377], [-2.304, 4.759, -17.393], [-5.404, 4.759, -17.392], [-15.16, 4.693, -17.344], [-11.896, 4.694, -17.342], [-3.853, 3.862, -17.392], [-16.781, 1.985, -17.34], [-10.277, 1.986, -17.335], [-3.855, 2.001, -17.369], [-16.778, 3.77, -17.325], [-10.275, 3.771, -17.32], [-13.53, 1.98, -17.3], [-15.158, 1.065, -17.299], [-11.895, 1.066, -17.296], [-13.527, 3.763, -17.282], [-7.004, 5.645, -15.85], [-0.702, 5.645, -15.851], [-16.865, 5.594, -15.705], [-10.19, 5.595, -15.701], [-2.256, 2.938, -15.714], [-13.528, 5.592, -15.673], [-5.448, 2.939, -15.71], [-18.472, 2.906, -15.569], [-8.579, 2.906, -15.563], [-15.19, 2.889, -15.492], [-11.867, 2.889, -15.491], [-3.852, 0.254, -15.487], [-6.244, 1.406, -13.78], [-1.471, 1.403, -13.78], [-13.529, 1.663, -13.538], [-9.97, 1.602, -13.55], [-17.088, 1.603, -13.552], [-8.194, 5.391, -13.401], [-18.861, 5.395, -13.399], [-11.781, 5.436, -13.366], [-15.275, 5.438, -13.367], [-3.86, 4.113, -12.125], [-1.945, 2.728, -11.82], [-5.774, 2.727, -11.817], [-9.739, 2.761, -11.502], [-17.323, 2.764, -11.505], [-13.531, 2.787, -11.461], [-7.779, 4.062, -11.531], [-19.283, 4.062, -11.533], [-11.633, 4.167, -11.408], [-15.427, 4.168, -11.41], [-3.86, 5.367, -10.005], [-1.958, 1.355, -9.842], [-5.762, 1.352, -9.84], [-17.404, 1.37, -9.614], [-9.662, 1.37, -9.612], [-13.533, 1.399, -9.566], [-7.708, 5.489, -9.652], [-0.014, 5.489, -9.654], [-15.463, 5.522, -9.506], [-11.604, 5.522, -9.505], [-5.751, 2.699, -7.842], [-1.975, 2.699, -7.842], [-3.863, 4.123, -7.906], [-9.632, 2.761, -7.696], [-17.441, 2.761, -7.697], [-13.536, 2.775, -7.652], [-7.684, 4.097, -7.739], [-0.041, 4.098, -7.74], [-15.486, 4.102, -7.647], [-11.585, 4.102, -7.646], [-11.586, 0.025, -5.756], [-13.539, 1.36, -5.775], [-7.694, -0.001, -5.803], [-9.639, 1.364, -5.793], [-3.866, -0.036, -5.874], [-5.774, 1.378, -5.849], [-0.038, -0.001, -5.804], [-1.957, 1.379, -5.849], [-15.493, 0.025, -5.756], [-17.439, 1.364, -5.793], [-9.673, 2.736, -3.869], [-11.608, 4.104, -3.869], [-5.804, 2.736, -3.869], [-7.738, 4.104, -3.869], [-1.935, 2.736, -3.869], [-3.869, 4.104, -3.869], [-17.412, 2.736, -3.869], [0.0, 4.104, -3.869], [-13.542, 2.736, -3.869], [-15.477, 4.104, -3.869], [-7.738, 0.0, -1.935], [-9.673, 1.368, -1.935], [-3.869, 0.0, -1.935], [-5.804, 1.368, -1.935], [0.0, 0.0, -1.935], [-1.935, 1.368, -1.935], [-15.477, 0.0, -1.935], [-17.412, 1.368, -1.935], [-11.608, 0.0, -1.935], [-13.542, 1.368, -1.935], [-5.804, 2.736, 0.0], [-7.738, 4.104, 0.0], [-1.935, 2.736, 0.0], [-3.869, 4.104, 0.0], [-17.412, 2.736, 0.0], [0.0, 4.104, 0.0], [-13.542, 2.736, 0.0], [-15.477, 4.104, 0.0], [-9.673, 2.736, 0.0], [-11.608, 4.104, 0.0], [-3.869, 0.0, 1.935], [-5.804, 1.368, 1.935], [0.0, 0.0, 1.935], [-1.935, 1.368, 1.935], [-15.477, 0.0, 1.935], [-17.412, 1.368, 1.935], [-11.608, 0.0, 1.935], [-13.542, 1.368, 1.935], [-7.738, 0.0, 1.935], [-9.673, 1.368, 1.935], [-1.935, 2.736, 3.869], [-3.869, 4.104, 3.869], [-17.412, 2.736, 3.869], [0.0, 4.104, 3.869], [-13.542, 2.736, 3.869], [-15.477, 4.104, 3.869], [-9.673, 2.736, 3.869], [-11.608, 4.104, 3.869], [-5.804, 2.736, 3.869], [-7.738, 4.104, 3.869], [0.004, -0.021, 5.823], [-1.928, 1.35, 5.812], [-15.49, 0.003, 5.794], [-17.42, 1.366, 5.833], [-11.615, 0.022, 5.771], [-13.556, 1.376, 5.808], [-7.736, 0.002, 5.785], [-9.671, 1.369, 5.8], [-3.87, -0.011, 5.795], [-5.802, 1.358, 5.813], [-3.876, 4.052, 7.71], [-11.612, 4.133, 7.696], [-7.733, 4.099, 7.711], [-15.501, 4.12, 7.742], [-19.336, 4.065, 7.79], [-9.678, 2.767, 7.703], [-13.553, 2.779, 7.714], [-5.816, 2.704, 7.757], [-1.931, 2.692, 7.755], [-17.41, 2.706, 7.79], [-11.609, 5.565, 9.566], [-7.763, 5.489, 9.61], [-3.906, 5.398, 9.628], [-15.474, 5.52, 9.646], [-1.932, 1.209, 9.645], [-19.325, 5.393, 9.747], [-9.668, 1.428, 9.653], [-13.55, 1.432, 9.662], [-5.82, 1.336, 9.727], [-17.434, 1.378, 9.803], [-3.851, 3.852, 11.433], [-11.592, 4.244, 11.494], [-7.742, 4.178, 11.566], [-15.442, 4.184, 11.583], [-9.692, 2.847, 11.552], [-13.491, 2.849, 11.559], [-1.945, 2.433, 11.616], [-0.047, 3.895, 11.685], [-5.883, 2.68, 11.701], [-17.313, 2.719, 11.798], [-11.563, 5.557, 13.452], [-7.955, 5.538, 13.498], [-15.168, 5.535, 13.505], [-3.332, 4.499, 13.556], [-0.833, 4.56, 13.668], [-9.759, 1.736, 13.625], [-13.372, 1.737, 13.629], [-1.992, 1.147, 13.708], [-6.056, 1.66, 13.842], [-17.101, 1.613, 13.866], [-11.539, 3.074, 15.609], [-8.239, 3.083, 15.648], [-14.839, 3.095, 15.657], [-1.873, 3.137, 15.735], [-0.192, 0.5, 15.748], [-18.018, 3.182, 15.769], [-5.049, 3.155, 15.794], [-9.873, 0.303, 15.794], [-13.21, 0.307, 15.796], [-3.516, 0.475, 15.857], [-6.636, 0.354, 15.924], [-16.413, 0.374, 15.947], [-11.533, 1.264, 17.408], [-9.913, 3.967, 17.421], [-13.151, 3.972, 17.424], [-9.915, 2.181, 17.43], [-13.155, 2.186, 17.433], [-1.854, 4.991, 17.475], [-0.26, 2.256, 17.471], [-8.301, 1.284, 17.462], [-0.268, 4.081, 17.485], [-14.76, 1.295, 17.467], [-11.536, 4.892, 17.458], [-3.461, 2.258, 17.505], [-1.853, 1.33, 17.501], [-18.033, 4.97, 17.491], [-6.694, 3.992, 17.5], [-16.375, 4.001, 17.499], [-8.297, 4.899, 17.508], [-5.051, 4.951, 17.53], [-6.69, 2.213, 17.521], [-16.388, 2.233, 17.513], [-3.455, 4.064, 17.535], [-18.002, 1.341, 17.525], [-5.074, 1.328, 17.542], [-14.772, 4.906, 17.511], [-6.696, 0.381, 19.288], [-5.077, 3.132, 19.3], [-9.922, 0.365, 19.241], [-8.311, 3.106, 19.267], [-13.139, 0.369, 19.238], [-11.529, 3.098, 19.23], [-16.376, 0.39, 19.273], [-14.755, 3.113, 19.26], [-0.259, 0.411, 19.281], [-17.998, 3.141, 19.28], [-3.465, 0.407, 19.296], [-1.859, 3.147, 19.284], [-5.084, 1.297, 21.051], [-3.471, 4.039, 21.053], [-8.308, 1.286, 21.026], [-6.696, 4.027, 21.04], [-11.528, 1.284, 21.001], [-9.919, 4.02, 21.009], [-14.752, 1.291, 21.008], [-13.138, 4.023, 21.0], [-17.983, 1.304, 21.029], [-16.368, 4.034, 21.017], [-1.861, 1.307, 21.047], [-0.252, 4.043, 21.039], [-5.083, 4.952, 21.049], [-3.471, 2.221, 21.051], [-8.309, 4.94, 21.028], [-6.696, 2.209, 21.044], [-11.53, 4.936, 21.003], [-9.92, 2.2, 21.013], [-14.755, 4.946, 21.011], [-13.141, 2.204, 21.003], [-17.987, 4.958, 21.026], [-16.372, 2.217, 21.02], [-1.863, 4.959, 21.046], [-0.253, 2.225, 21.037], [-6.696, 0.384, 22.815], [-5.086, 3.124, 22.823], [-9.918, 0.382, 22.787], [-8.308, 3.118, 22.801], [-13.14, 0.387, 22.772], [-11.529, 3.12, 22.775], [-16.368, 0.394, 22.782], [-14.753, 3.127, 22.773], [-0.251, 0.396, 22.806], [-17.983, 3.132, 22.792], [-3.475, 0.391, 22.824], [-1.864, 3.13, 22.817], [-5.084, 1.292, 24.599], [-3.473, 4.029, 24.595], [-8.306, 1.291, 24.574], [-6.695, 4.026, 24.589], [-11.531, 1.297, 24.542], [-9.919, 4.028, 24.555], [-14.753, 1.303, 24.534], [-13.142, 4.037, 24.532], [-17.977, 1.302, 24.553], [-16.365, 4.041, 24.538], [-1.861, 1.297, 24.584], [-0.246, 4.034, 24.566], [-5.086, 4.944, 24.595], [-3.474, 2.21, 24.593], [-8.308, 4.944, 24.57], [-6.697, 2.207, 24.587], [-11.535, 4.951, 24.539], [-9.921, 2.211, 24.553], [-14.755, 4.957, 24.534], [-13.145, 2.218, 24.536], [-17.977, 4.957, 24.55], [-16.366, 2.221, 24.543], [-1.862, 4.95, 24.581], [-0.247, 2.218, 24.566], [-6.7, 0.378, 26.365], [-5.086, 3.115, 26.372], [-9.928, 0.387, 26.31], [-8.312, 3.118, 26.34], [-13.156, 0.404, 26.294], [-11.545, 3.132, 26.294], [-16.354, 0.406, 26.299], [-14.755, 3.144, 26.292], [-0.24, 0.39, 26.318], [-17.966, 3.135, 26.302], [-3.471, 0.38, 26.369], [-1.857, 3.121, 26.347]]}, "structure_relaxed_in_r2scan": {"lattice_angstrom": [[0.0, 5.472, 0.0], [-19.346, 0.0, 0.0], [8.445, -2.539, 45.408]], "species": ["B", "B", "B", "B", "B", "B", "B", "B", "B", "B", "B", "B", "B", "B", "B", "B", "B", "B", "B", "B", "B", "B", "B", "B", "Sc", "Sc", "Sc", "Sc", "Sc", "Sc", "Sc", "Sc", "Sc", "Sc", "Sc", "Sc", "P", "P", "P", "P", "P", "Al", "Al", "Al", "Al", "P", "Al", "Al", "Al", "Al", "Al", "P", "P", "P", "P", "Al", "P", "P", "P", "P", "P", "Al", "Al", "Al", "Al", "Al", "Al", "P", "Al", "Al", "Al", "P", "P", "P", "P", "Al", "P", "Al", "P", "Al", "P", "Al", "P", "Al", "P", "Al", "P", "Al", "P", "Al", "P", "Al", "P", "Al", "P", "Al", "P", "Al", "P", "Al", "P", "Al", "P", "Al", "P", "Al", "P", "Al", "P", "Al", "P", "Al", "P", "Al", "P", "Al", "P", "Al", "P", "Al", "P", "Al", "P", "Al", "P", "Al", "P", "Al", "P", "Al", "P", "Al", "P", "Al", "P", "Al", "P", "Al", "P", "Al", "P", "Al", "P", "Al", "P", "P", "P", "P", "P", "P", "Al", "Al", "Al", "Al", "Al", "Al", "Al", "Al", "Al", "P", "Al", "P", "P", "P", "P", "P", "P", "P", "P", "Al", "Al", "Al", "P", "Al", "Al", "Al", "Al", "Al", "Al", "P", "P", "P", "P", "P", "P", "Sc", "Sc", "Sc", "Sc", "Sc", "Sc", "Sc", "Sc", "Sc", "Sc", "Sc", "Sc", "B", "B", "B", "B", "B", "B", "B", "B", "B", "B", "B", "B", "B", "B", "B", "B", "B", "B", "B", "B", "B", "B", "B", "B", "Sc", "Sc", "Sc", "Sc", "Sc", "Sc", "Sc", "Sc", "Sc", "Sc", "Sc", "Sc", "B", "B", "B", "B", "B", "B", "B", "B", "B", "B", "B", "B", "B", "B", "B", "B", "B", "B", "B", "B", "B", "B", "B", "B", "Sc", "Sc", "Sc", "Sc", "Sc", "Sc", "Sc", "Sc", "Sc", "Sc", "Sc", "Sc", "B", "B", "B", "B", "B", "B", "B", "B", "B", "B", "B", "B", "B", "B", "B", "B", "B", "B", "B", "B", "B", "B", "B", "B", "Sc", "Sc", "Sc", "Sc", "Sc", "Sc", "Sc", "Sc", "Sc", "Sc", "Sc", "Sc"], "cartesian_positions_angstrom": [[-18.392, 4.735, -17.419], [-8.665, 4.734, -17.413], [-0.651, 2.042, -17.414], [-7.058, 2.041, -17.408], [-2.279, 1.124, -17.412], [-5.428, 1.124, -17.408], [-7.062, 3.831, -17.389], [-0.647, 3.832, -17.398], [-18.382, 1.118, -17.388], [-8.673, 1.118, -17.382], [-2.287, 4.767, -17.379], [-5.42, 4.767, -17.374], [-15.158, 4.725, -17.352], [-11.899, 4.726, -17.348], [-3.853, 3.874, -17.365], [-16.774, 2.012, -17.334], [-10.283, 2.014, -17.329], [-3.854, 2.027, -17.365], [-16.771, 3.811, -17.321], [-10.285, 3.812, -17.317], [-13.529, 2.004, -17.299], [-15.157, 1.092, -17.315], [-11.901, 1.093, -17.311], [-13.529, 3.802, -17.281], [-7.022, 5.687, -15.868], [-0.688, 5.69, -15.871], [-16.855, 5.628, -15.737], [-10.204, 5.629, -15.733], [-2.235, 2.938, -15.72], [-13.528, 5.621, -15.711], [-5.47, 2.936, -15.718], [-18.435, 2.939, -15.617], [-8.62, 2.937, -15.608], [-15.176, 2.917, -15.537], [-11.883, 2.917, -15.534], [-3.852, 0.276, -15.567], [-6.198, 1.37, -13.767], [-1.522, 1.365, -13.769], [-13.531, 1.625, -13.542], [-9.948, 1.562, -13.547], [-17.119, 1.558, -13.55], [-8.169, 5.354, -13.423], [-18.898, 5.35, -13.422], [-11.78, 5.412, -13.404], [-15.282, 5.414, -13.405], [-3.861, 4.07, -12.059], [-1.943, 2.7, -11.797], [-5.781, 2.703, -11.796], [-9.736, 2.761, -11.518], [-17.332, 2.758, -11.52], [-13.534, 2.784, -11.481], [-7.774, 4.05, -11.534], [-19.295, 4.046, -11.534], [-11.635, 4.16, -11.434], [-15.434, 4.159, -11.437], [-3.863, 5.357, -9.985], [-1.957, 1.337, -9.818], [-5.769, 1.338, -9.817], [-17.409, 1.363, -9.623], [-9.663, 1.364, -9.621], [-13.536, 1.395, -9.58], [-7.714, 5.476, -9.66], [-0.012, 5.474, -9.661], [-15.465, 5.515, -9.535], [-11.606, 5.516, -9.533], [-5.757, 2.696, -7.839], [-1.973, 2.695, -7.84], [-3.864, 4.116, -7.888], [-9.636, 2.755, -7.708], [-17.44, 2.754, -7.71], [-13.538, 2.771, -7.668], [-7.69, 4.094, -7.737], [-0.039, 4.093, -7.738], [-15.488, 4.102, -7.662], [-11.588, 4.102, -7.661], [-11.588, 0.022, -5.769], [-13.54, 1.362, -5.778], [-7.699, -0.003, -5.81], [-9.643, 1.364, -5.793], [-3.867, -0.034, -5.874], [-5.777, 1.378, -5.841], [-0.035, -0.003, -5.81], [-1.956, 1.378, -5.842], [-15.491, 0.022, -5.769], [-17.437, 1.364, -5.793], [-9.673, 2.736, -3.869], [-11.608, 4.104, -3.869], [-5.804, 2.736, -3.869], [-7.738, 4.104, -3.869], [-1.935, 2.736, -3.869], [-3.869, 4.104, -3.869], [-17.412, 2.736, -3.869], [0.0, 4.104, -3.869], [-13.542, 2.736, -3.869], [-15.477, 4.104, -3.869], [-7.738, 0.0, -1.935], [-9.673, 1.368, -1.935], [-3.869, 0.0, -1.935], [-5.804, 1.368, -1.935], [0.0, 0.0, -1.935], [-1.935, 1.368, -1.935], [-15.477, 0.0, -1.935], [-17.412, 1.368, -1.935], [-11.608, 0.0, -1.935], [-13.542, 1.368, -1.935], [-5.804, 2.736, 0.0], [-7.738, 4.104, 0.0], [-1.935, 2.736, 0.0], [-3.869, 4.104, 0.0], [-17.412, 2.736, 0.0], [0.0, 4.104, 0.0], [-13.542, 2.736, 0.0], [-15.477, 4.104, 0.0], [-9.673, 2.736, 0.0], [-11.608, 4.104, 0.0], [-3.869, 0.0, 1.935], [-5.804, 1.368, 1.935], [0.0, 0.0, 1.935], [-1.935, 1.368, 1.935], [-15.477, 0.0, 1.935], [-17.412, 1.368, 1.935], [-11.608, 0.0, 1.935], [-13.542, 1.368, 1.935], [-7.738, 0.0, 1.935], [-9.673, 1.368, 1.935], [-1.935, 2.736, 3.869], [-3.869, 4.104, 3.869], [-17.412, 2.736, 3.869], [0.0, 4.104, 3.869], [-13.542, 2.736, 3.869], [-15.477, 4.104, 3.869], [-9.673, 2.736, 3.869], [-11.608, 4.104, 3.869], [-5.804, 2.736, 3.869], [-7.738, 4.104, 3.869], [0.004, -0.02, 5.829], [-1.929, 1.356, 5.814], [-15.488, 0.002, 5.803], [-17.418, 1.371, 5.834], [-11.614, 0.019, 5.784], [-13.555, 1.38, 5.813], [-7.736, 0.002, 5.795], [-9.672, 1.374, 5.806], [-3.87, -0.011, 5.805], [-5.802, 1.364, 5.816], [-3.875, 4.06, 7.722], [-11.612, 4.135, 7.714], [-7.733, 4.105, 7.724], [-15.498, 4.122, 7.752], [-19.336, 4.071, 7.789], [-9.677, 2.766, 7.723], [-13.551, 2.776, 7.734], [-5.814, 2.708, 7.77], [-1.929, 2.697, 7.768], [-17.408, 2.709, 7.801], [-11.608, 5.559, 9.602], [-7.758, 5.486, 9.638], [-3.902, 5.402, 9.653], [-15.474, 5.511, 9.673], [-1.932, 1.222, 9.653], [-19.32, 5.406, 9.747], [-9.666, 1.426, 9.672], [-13.55, 1.428, 9.679], [-5.817, 1.343, 9.733], [-17.425, 1.382, 9.802], [-3.869, 3.862, 11.453], [-11.593, 4.239, 11.529], [-7.746, 4.174, 11.591], [-15.439, 4.171, 11.608], [-9.694, 2.846, 11.579], [-13.488, 2.843, 11.587], [-1.946, 2.476, 11.618], [-0.04, 3.916, 11.666], [-5.892, 2.675, 11.726], [-17.312, 2.712, 11.814], [-11.559, 5.512, 13.516], [-7.952, 5.513, 13.54], [-15.174, 5.496, 13.547], [-3.322, 4.544, 13.566], [-0.88, 4.628, 13.634], [-9.76, 1.692, 13.629], [-13.38, 1.683, 13.632], [-2.044, 1.211, 13.722], [-6.026, 1.606, 13.842], [-17.148, 1.546, 13.86], [-11.535, 3.094, 15.669], [-8.27, 3.103, 15.713], [-14.794, 3.112, 15.721], [-1.868, 3.146, 15.792], [-0.208, 0.467, 15.797], [-17.99, 3.137, 15.825], [-5.051, 3.144, 15.826], [-9.871, 0.33, 15.846], [-13.201, 0.329, 15.849], [-3.499, 0.474, 15.896], [-6.645, 0.378, 15.961], [-16.408, 0.389, 15.981], [-11.532, 1.276, 17.443], [-9.915, 3.993, 17.433], [-13.146, 3.994, 17.433], [-9.916, 2.193, 17.447], [-13.148, 2.194, 17.446], [-1.848, 4.982, 17.488], [-0.254, 2.247, 17.474], [-8.302, 1.297, 17.485], [-0.261, 4.07, 17.5], [-14.758, 1.3, 17.492], [-11.532, 4.912, 17.48], [-3.46, 2.258, 17.502], [-1.848, 1.327, 17.507], [-18.02, 4.954, 17.491], [-6.693, 4.012, 17.499], [-16.372, 4.012, 17.494], [-8.296, 4.916, 17.522], [-5.055, 4.952, 17.524], [-6.688, 2.224, 17.524], [-16.378, 2.228, 17.516], [-3.457, 4.066, 17.528], [-17.999, 1.33, 17.527], [-5.075, 1.334, 17.546], [-14.767, 4.918, 17.523], [-6.696, 0.381, 19.29], [-5.076, 3.134, 19.298], [-9.922, 0.37, 19.251], [-8.312, 3.113, 19.271], [-13.135, 0.368, 19.249], [-11.529, 3.108, 19.244], [-16.371, 0.385, 19.282], [-14.752, 3.115, 19.268], [-0.255, 0.408, 19.278], [-17.991, 3.137, 19.28], [-3.464, 0.406, 19.294], [-1.855, 3.145, 19.286], [-5.083, 1.304, 21.036], [-3.471, 4.044, 21.04], [-8.308, 1.293, 21.016], [-6.696, 4.034, 21.025], [-11.53, 1.291, 21.0], [-9.919, 4.029, 21.006], [-14.753, 1.296, 21.004], [-13.14, 4.03, 20.991], [-17.983, 1.304, 21.023], [-16.369, 4.037, 21.002], [-1.859, 1.31, 21.033], [-0.249, 4.046, 21.029], [-5.081, 4.95, 21.036], [-3.47, 2.218, 21.035], [-8.308, 4.941, 21.023], [-6.695, 2.209, 21.031], [-11.53, 4.939, 21.0], [-9.919, 2.201, 20.998], [-14.753, 4.945, 21.01], [-13.14, 2.203, 20.992], [-17.986, 4.954, 21.02], [-16.37, 2.212, 21.008], [-1.86, 4.956, 21.029], [-0.251, 2.218, 21.024], [-6.694, 0.384, 22.786], [-5.084, 3.121, 22.788], [-9.915, 0.383, 22.764], [-8.309, 3.118, 22.77], [-13.144, 0.385, 22.754], [-11.529, 3.119, 22.75], [-16.367, 0.39, 22.762], [-14.752, 3.125, 22.753], [-0.25, 0.393, 22.774], [-17.982, 3.128, 22.765], [-3.475, 0.39, 22.79], [-1.862, 3.127, 22.782], [-5.085, 1.296, 24.552], [-3.472, 4.032, 24.548], [-8.305, 1.296, 24.53], [-6.696, 4.03, 24.54], [-11.533, 1.3, 24.505], [-9.92, 4.033, 24.517], [-14.754, 1.307, 24.5], [-13.145, 4.04, 24.492], [-17.978, 1.304, 24.516], [-16.365, 4.042, 24.496], [-1.862, 1.3, 24.539], [-0.247, 4.037, 24.527], [-5.085, 4.941, 24.556], [-3.472, 2.207, 24.547], [-8.305, 4.941, 24.534], [-6.695, 2.206, 24.54], [-11.533, 4.947, 24.503], [-9.92, 2.208, 24.507], [-14.754, 4.95, 24.503], [-13.145, 2.214, 24.498], [-17.978, 4.951, 24.512], [-16.364, 2.216, 24.504], [-1.863, 4.944, 24.542], [-0.248, 2.212, 24.519], [-6.696, 0.379, 26.298], [-5.084, 3.108, 26.308], [-9.923, 0.385, 26.253], [-8.307, 3.111, 26.277], [-13.156, 0.402, 26.248], [-11.539, 3.125, 26.235], [-16.355, 0.402, 26.249], [-14.755, 3.139, 26.242], [-0.243, 0.387, 26.259], [-17.972, 3.127, 26.24], [-3.474, 0.38, 26.301], [-1.862, 3.113, 26.284]]}}, {"contact_face": "(0001)", "contact_strains_percent": [2.6, 0.5], "area_angstrom2": 105.9, "formula": "Al69B96P73Sc60", "electron_barrier_eV": 0.61, "hole_barrier_eV": 1.65, "interface_energy_J_per_m2": 1.37, "rough_electron_barriers_at_the_semiconductors_upper_and_lower_faces_from_the_field_in_its_middle_eV": [0.68, 0.54], "k_mesh": [4, 2, 1], "largest_force_eV_per_angstrom": 0.085, "relaxation_settled": true, "thickest_mixed_layer_angstrom": 0.0, "contact_atoms": 156, "contact_atoms_over_3.6_angstrom_from_the_semiconductors": 130, "structure_from_the_learned_potential": {"lattice_angstrom": [[-7.738, 5.472, 0.0], [-3.869, -10.944, 0.0], [2.171, -1.375, 43.865]], "species": ["B", "B", "B", "B", "B", "B", "B", "B", "B", "B", "B", "B", "B", "B", "B", "B", "B", "B", "B", "B", "B", "B", "B", "B", "Sc", "Sc", "Sc", "Sc", "Sc", "Sc", "Sc", "Sc", "Sc", "Sc", "Sc", "Sc", "P", "P", "P", "P", "P", "P", "Al", "Al", "Al", "Al", "P", "P", "P", "Al", "Al", "Al", "Al", "P", "Al", "P", "Al", "Al", "Al", "P", "Al", "Al", "P", "P", "P", "P", "Al", "P", "Al", "P", "Al", "P", "Al", "P", "Al", "P", "Al", "P", "Al", "P", "Al", "P", "Al", "P", "Al", "P", "Al", "P", "Al", "P", "Al", "P", "Al", "P", "Al", "P", "Al", "P", "Al", "P", "Al", "P", "Al", "P", "Al", "P", "Al", "P", "Al", "P", "Al", "P", "Al", "P", "Al", "P", "Al", "P", "Al", "P", "Al", "P", "Al", "P", "Al", "P", "Al", "P", "Al", "P", "Al", "P", "Al", "P", "Al", "P", "P", "P", "P", "P", "P", "Al", "Al", "Al", "Al", "Al", "Al", "Al", "Al", "Al", "P", "P", "Al", "P", "P", "P", "P", "P", "P", "P", "P", "Al", "Al", "Al", "Al", "Al", "Al", "Al", "Al", "Al", "Al", "P", "P", "P", "P", "P", "P", "P", "Sc", "Sc", "Sc", "Sc", "Sc", "Sc", "Sc", "Sc", "Sc", "Sc", "Sc", "Sc", "B", "B", "B", "B", "B", "B", "B", "B", "B", "B", "B", "B", "B", "B", "B", "B", "B", "B", "B", "B", "B", "B", "B", "B", "Sc", "Sc", "Sc", "Sc", "Sc", "Sc", "Sc", "Sc", "Sc", "Sc", "Sc", "Sc", "B", "B", "B", "B", "B", "B", "B", "B", "B", "B", "B", "B", "B", "B", "B", "B", "B", "B", "B", "B", "B", "B", "B", "B", "Sc", "Sc", "Sc", "Sc", "Sc", "Sc", "Sc", "Sc", "Sc", "Sc", "Sc", "Sc", "B", "B", "B", "B", "B", "B", "B", "B", "B", "B", "B", "B", "B", "B", "B", "B", "B", "B", "B", "B", "B", "B", "B", "B", "Sc", "Sc", "Sc", "Sc", "Sc", "Sc", "Sc", "Sc", "Sc", "Sc", "Sc", "Sc"], "cartesian_positions_angstrom": [[-6.493, 2.812, -15.58], [-4.693, 2.668, -15.566], [-7.254, 4.501, -15.565], [-7.466, -6.731, -15.557], [-10.775, -3.284, -15.534], [-7.589, 1.268, -15.538], [-4.901, -8.602, -15.531], [-1.684, -4.022, -15.531], [-8.187, -5.08, -15.532], [-5.297, -3.713, -15.521], [-2.076, 0.868, -15.528], [-4.554, -5.379, -15.519], [-2.423, -2.332, -15.514], [-10.026, -4.914, -15.517], [-6.846, -0.371, -15.515], [-7.119, -3.558, -15.512], [-2.752, -5.537, -15.51], [-4.211, -2.171, -15.515], [-7.904, -1.887, -15.507], [-4.97, -0.516, -15.511], [-1.321, -0.8, -15.507], [-3.917, 1.014, -15.506], [-5.661, -6.912, -15.494], [-9.704, -1.744, -15.486], [-8.26, 2.951, -13.915], [-3.846, -7.185, -13.87], [-5.765, 1.107, -13.894], [-9.359, -6.615, -13.881], [-6.042, -1.996, -13.858], [-8.845, -3.453, -13.779], [-3.068, -0.578, -13.779], [-6.871, -8.326, -13.769], [-6.311, -5.238, -13.774], [-8.774, -0.158, -13.719], [-3.525, -3.819, -13.724], [-4.06, -10.247, -13.721], [-5.636, -9.348, -11.941], [-7.804, -6.249, -11.882], [-3.667, -5.756, -11.86], [-7.651, 4.209, -11.732], [-7.718, -1.503, -11.718], [-4.092, -1.684, -11.69], [-1.87, -2.942, -11.532], [-5.6, 2.891, -11.526], [-10.115, -2.396, -11.503], [-5.952, -3.244, -11.477], [-5.738, 1.313, -9.761], [-1.954, 1.162, -9.801], [-9.768, -3.972, -9.688], [-3.911, -0.213, -9.774], [-7.705, -0.068, -9.753], [-7.823, -5.388, -9.689], [-7.68, 5.412, -9.686], [-1.807, -4.058, -9.487], [-3.809, -5.294, -9.574], [-5.854, -4.15, -9.392], [-5.828, -8.21, -7.882], [-5.795, 2.652, -7.754], [-9.675, -2.718, -7.702], [-7.784, -6.868, -7.825], [-1.868, -2.688, -7.614], [-5.816, -2.684, -7.592], [-3.881, -6.853, -7.793], [-7.738, -1.337, -7.743], [-3.847, -1.382, -7.72], [-7.666, 4.103, -7.719], [-3.849, 0.012, -5.796], [-5.816, -4.136, -5.757], [-7.744, -5.51, -5.825], [-5.798, 1.349, -5.796], [-7.717, 5.49, -5.795], [-1.946, -4.126, -5.767], [-3.886, -5.495, -5.81], [-1.922, 1.396, -5.884], [-7.742, 0.005, -5.788], [-9.65, -4.106, -5.799], [-5.804, -8.208, -3.869], [-3.869, -1.368, -3.869], [-5.804, -2.736, -3.869], [-7.738, -6.84, -3.869], [-9.673, -2.736, -3.869], [-7.738, 4.104, -3.869], [-1.935, -2.736, -3.869], [-3.869, -6.84, -3.869], [-5.804, 2.736, -3.869], [-7.738, -1.368, -3.869], [-3.869, -5.472, -1.935], [-1.935, 1.368, -1.935], [-3.869, 0.0, -1.935], [-5.804, -4.104, -1.935], [-7.738, 0.0, -1.935], [-9.673, -4.104, -1.935], [-7.738, 5.472, -1.935], [-1.935, -4.104, -1.935], [-7.738, -5.472, -1.935], [-5.804, 1.368, -1.935], [-1.935, -2.736, 0.0], [-3.869, -6.84, 0.0], [-5.804, -8.208, 0.0], [-3.869, -1.368, 0.0], [-5.804, 2.736, 0.0], [-7.738, -1.368, 0.0], [-9.673, -2.736, 0.0], [-7.738, 4.104, 0.0], [-5.804, -2.736, 0.0], [-7.738, -6.84, 0.0], [-7.738, 5.472, 1.935], [-1.935, -4.104, 1.935], [-3.869, -5.472, 1.935], [-1.935, 1.368, 1.935], [-7.738, -5.472, 1.935], [-5.804, 1.368, 1.935], [-7.738, 0.0, 1.935], [-9.673, -4.104, 1.935], [-3.869, 0.0, 1.935], [-5.804, -4.104, 1.935], [-9.673, -2.736, 3.869], [-7.738, 4.104, 3.869], [-1.935, -2.736, 3.869], [-3.869, -6.84, 3.869], [-5.804, -2.736, 3.869], [-7.738, -6.84, 3.869], [-5.804, 2.736, 3.869], [-7.738, -1.368, 3.869], [-5.804, -8.208, 3.869], [-3.869, -1.368, 3.869], [-7.74, 0.005, 5.794], [-9.665, -4.104, 5.807], [-7.736, 5.488, 5.772], [-1.943, -4.108, 5.804], [-3.872, 0.002, 5.808], [-5.802, -4.106, 5.81], [-7.742, -5.478, 5.797], [-5.81, 1.37, 5.841], [-3.877, -5.472, 5.78], [-1.94, 1.373, 5.844], [-3.885, -6.873, 7.683], [-7.736, 4.113, 7.682], [-7.778, -6.873, 7.72], [-7.719, -1.389, 7.712], [-3.853, -1.34, 7.769], [-1.921, -2.716, 7.717], [-9.672, -2.733, 7.734], [-5.785, -2.735, 7.74], [-5.835, -8.216, 7.808], [-5.827, 2.694, 7.82], [-3.837, -5.434, 9.522], [-0.072, 0.077, 9.54], [-7.796, -5.467, 9.594], [-7.708, -0.066, 9.654], [-1.863, -4.169, 9.592], [-5.841, -4.172, 9.634], [-3.832, 0.017, 9.732], [-9.723, -4.093, 9.686], [-5.792, 1.33, 9.846], [-1.951, 1.466, 9.872], [-7.824, 4.054, 11.305], [-3.854, -1.696, 11.383], [-3.768, -6.664, 11.488], [-7.79, -1.48, 11.561], [-7.767, -6.752, 11.567], [-1.876, -2.937, 11.586], [-5.878, -2.869, 11.598], [-9.757, -2.787, 11.67], [-5.858, 2.867, 11.714], [-5.728, -7.913, 11.786], [-7.557, 5.052, 13.358], [-3.993, -5.471, 13.532], [-3.832, -1.432, 13.642], [-7.916, -5.622, 13.633], [-7.813, -0.458, 13.659], [-9.919, -4.11, 13.709], [-1.869, -4.033, 13.773], [-5.836, -3.826, 13.803], [-6.255, 3.14, 14.119], [-5.502, 0.137, 14.137], [-1.976, 0.003, 14.155], [-5.338, -7.615, 14.185], [-1.02, -2.048, 15.806], [-3.878, -3.49, 15.944], [-6.405, -1.638, 15.94], [-4.528, -9.717, 15.946], [-9.659, -6.088, 15.97], [-7.215, -7.933, 15.96], [-9.319, -2.885, 15.982], [-9.127, 0.197, 16.061], [-6.726, -4.85, 16.063], [-3.625, -0.213, 16.096], [-6.194, 1.564, 16.101], [-4.216, -6.656, 16.2], [-7.678, 4.941, 17.64], [-2.804, -1.907, 17.682], [-8.014, 1.766, 17.683], [-7.526, -3.114, 17.688], [-10.438, -4.461, 17.696], [-2.497, 1.309, 17.703], [-2.072, -3.551, 17.705], [-8.616, -4.618, 17.704], [-4.648, -1.769, 17.716], [-1.736, -0.372, 17.713], [-4.334, 1.468, 17.719], [-6.929, 3.294, 17.712], [-5.694, -3.278, 17.725], [-5.096, 3.135, 17.726], [-3.445, -8.308, 17.73], [-7.229, 0.051, 17.732], [-7.875, -6.308, 17.736], [-4.956, -4.933, 17.75], [-3.145, -5.083, 17.759], [-8.282, -1.451, 17.751], [-6.068, -6.493, 17.762], [-10.103, -1.305, 17.763], [-5.322, -8.147, 17.766], [-5.423, -0.103, 17.769], [-9.37, -2.968, 19.508], [-4.217, -6.615, 19.524], [-4.541, -9.808, 19.499], [-0.996, -2.04, 19.491], [-9.052, 0.236, 19.51], [-6.798, -4.784, 19.511], [-7.13, -7.979, 19.517], [-3.57, -0.226, 19.502], [-3.89, -3.412, 19.51], [-9.708, -6.146, 19.494], [-6.163, 1.607, 19.505], [-6.47, -1.599, 19.514], [-8.624, -4.639, 21.264], [-3.466, -8.288, 21.265], [-7.658, 4.94, 21.258], [-7.982, 1.75, 21.26], [-8.301, -1.445, 21.268], [-6.047, -6.461, 21.27], [-2.499, 1.29, 21.264], [-2.819, -1.899, 21.262], [-3.141, -5.093, 21.267], [-5.083, 3.118, 21.262], [-5.4, -0.076, 21.264], [-5.72, -3.27, 21.269], [-7.545, -3.112, 21.265], [-10.123, -1.289, 21.266], [-10.449, -4.48, 21.262], [-6.905, 3.275, 21.261], [-7.225, 0.08, 21.264], [-4.967, -4.936, 21.268], [-5.291, -8.13, 21.269], [-1.744, -0.375, 21.262], [-2.064, -3.566, 21.265], [-7.872, -6.302, 21.266], [-4.326, 1.447, 21.262], [-4.643, -1.743, 21.265], [-9.376, -2.96, 23.034], [-4.216, -6.608, 23.035], [-4.54, -9.8, 23.032], [-0.994, -2.046, 23.033], [-9.054, 0.233, 23.035], [-6.797, -4.782, 23.035], [-7.121, -7.975, 23.032], [-3.574, -0.224, 23.032], [-3.894, -3.415, 23.036], [-9.701, -6.15, 23.032], [-6.155, 1.601, 23.032], [-6.475, -1.591, 23.036], [-8.623, -4.634, 24.8], [-3.464, -8.283, 24.801], [-7.658, 4.942, 24.797], [-7.981, 1.75, 24.8], [-8.304, -1.445, 24.803], [-6.042, -6.457, 24.799], [-2.499, 1.292, 24.795], [-2.82, -1.901, 24.801], [-3.141, -5.09, 24.802], [-5.079, 3.116, 24.795], [-5.403, -0.077, 24.8], [-5.721, -3.268, 24.802], [-7.548, -3.111, 24.803], [-10.125, -1.287, 24.802], [-10.448, -4.477, 24.8], [-6.903, 3.275, 24.798], [-7.226, 0.08, 24.8], [-4.965, -4.934, 24.802], [-5.288, -8.126, 24.797], [-1.742, -0.374, 24.798], [-2.064, -3.565, 24.802], [-7.867, -6.299, 24.8], [-4.325, 1.448, 24.795], [-4.647, -1.744, 24.802], [-9.377, -2.96, 26.571], [-4.211, -6.602, 26.562], [-4.539, -9.797, 26.558], [-0.991, -2.039, 26.565], [-9.054, 0.234, 26.566], [-6.793, -4.778, 26.568], [-7.118, -7.97, 26.543], [-3.575, -0.228, 26.555], [-3.892, -3.414, 26.565], [-9.698, -6.146, 26.557], [-6.163, 1.603, 26.554], [-6.484, -1.597, 26.566]]}, "structure_relaxed_in_r2scan": {"lattice_angstrom": [[-7.738, 5.472, 0.0], [-3.869, -10.944, 0.0], [2.143, -1.404, 43.79]], "species": ["B", "B", "B", "B", "B", "B", "B", "B", "B", "B", "B", "B", "B", "B", "B", "B", "B", "B", "B", "B", "B", "B", "B", "B", "Sc", "Sc", "Sc", "Sc", "Sc", "Sc", "Sc", "Sc", "Sc", "Sc", "Sc", "Sc", "P", "P", "P", "P", "P", "P", "Al", "Al", "Al", "Al", "P", "P", "P", "Al", "Al", "Al", "Al", "P", "Al", "P", "Al", "Al", "Al", "P", "Al", "Al", "P", "P", "P", "P", "Al", "P", "Al", "P", "Al", "P", "Al", "P", "Al", "P", "Al", "P", "Al", "P", "Al", "P", "Al", "P", "Al", "P", "Al", "P", "Al", "P", "Al", "P", "Al", "P", "Al", "P", "Al", "P", "Al", "P", "Al", "P", "Al", "P", "Al", "P", "Al", "P", "Al", "P", "Al", "P", "Al", "P", "Al", "P", "Al", "P", "Al", "P", "Al", "P", "Al", "P", "Al", "P", "Al", "P", "Al", "P", "Al", "P", "Al", "P", "Al", "P", "P", "P", "P", "P", "P", "Al", "Al", "Al", "Al", "Al", "Al", "Al", "Al", "Al", "P", "P", "Al", "P", "P", "P", "P", "P", "P", "P", "P", "Al", "Al", "Al", "Al", "Al", "Al", "Al", "Al", "Al", "Al", "P", "P", "P", "P", "P", "P", "P", "Sc", "Sc", "Sc", "Sc", "Sc", "Sc", "Sc", "Sc", "Sc", "Sc", "Sc", "Sc", "B", "B", "B", "B", "B", "B", "B", "B", "B", "B", "B", "B", "B", "B", "B", "B", "B", "B", "B", "B", "B", "B", "B", "B", "Sc", "Sc", "Sc", "Sc", "Sc", "Sc", "Sc", "Sc", "Sc", "Sc", "Sc", "Sc", "B", "B", "B", "B", "B", "B", "B", "B", "B", "B", "B", "B", "B", "B", "B", "B", "B", "B", "B", "B", "B", "B", "B", "B", "Sc", "Sc", "Sc", "Sc", "Sc", "Sc", "Sc", "Sc", "Sc", "Sc", "Sc", "Sc", "B", "B", "B", "B", "B", "B", "B", "B", "B", "B", "B", "B", "B", "B", "B", "B", "B", "B", "B", "B", "B", "B", "B", "B", "Sc", "Sc", "Sc", "Sc", "Sc", "Sc", "Sc", "Sc", "Sc", "Sc", "Sc", "Sc"], "cartesian_positions_angstrom": [[-6.49, 2.848, -15.56], [-4.675, 2.707, -15.549], [-7.247, 4.528, -15.557], [-7.47, -6.709, -15.548], [-10.787, -3.255, -15.534], [-7.58, 1.304, -15.506], [-4.885, -8.568, -15.53], [-1.668, -3.995, -15.526], [-8.198, -5.059, -15.525], [-5.284, -3.682, -15.51], [-2.068, 0.895, -15.51], [-4.542, -5.347, -15.511], [-2.41, -2.313, -15.484], [-10.032, -4.896, -15.496], [-6.827, -0.35, -15.503], [-7.111, -3.532, -15.5], [-2.734, -5.502, -15.513], [-4.207, -2.156, -15.507], [-7.884, -1.856, -15.506], [-4.968, -0.501, -15.498], [-1.314, -0.775, -15.49], [-3.897, 1.046, -15.5], [-5.643, -6.879, -15.485], [-9.698, -1.707, -15.484], [-8.26, 2.988, -13.92], [-3.807, -7.122, -13.913], [-5.737, 1.151, -13.917], [-9.338, -6.582, -13.895], [-6.035, -1.985, -13.875], [-8.883, -3.401, -13.846], [-3.093, -0.571, -13.808], [-6.814, -8.317, -13.824], [-6.345, -5.211, -13.808], [-8.714, -0.165, -13.768], [-3.496, -3.823, -13.754], [-4.094, -10.209, -13.755], [-5.811, -9.474, -11.93], [-7.782, -6.321, -11.876], [-3.631, -5.796, -11.847], [-7.642, 4.238, -11.735], [-7.737, -1.547, -11.716], [-4.07, -1.706, -11.685], [-1.859, -2.942, -11.53], [-5.617, 2.862, -11.553], [-10.12, -2.452, -11.53], [-5.937, -3.25, -11.486], [-5.752, 1.318, -9.75], [-1.987, 1.148, -9.768], [-9.78, -3.982, -9.682], [-3.93, -0.211, -9.784], [-7.708, -0.069, -9.783], [-7.841, -5.409, -9.714], [-7.704, 5.421, -9.689], [-1.807, -4.069, -9.494], [-3.804, -5.311, -9.581], [-5.862, -4.187, -9.406], [-5.843, -8.201, -7.88], [-5.801, 2.653, -7.755], [-9.68, -2.72, -7.709], [-7.798, -6.858, -7.819], [-1.88, -2.689, -7.632], [-5.831, -2.701, -7.622], [-3.886, -6.851, -7.783], [-7.744, -1.34, -7.758], [-3.868, -1.396, -7.728], [-7.674, 4.098, -7.724], [-3.852, 0.004, -5.813], [-5.824, -4.133, -5.76], [-7.753, -5.507, -5.833], [-5.799, 1.347, -5.793], [-7.725, 5.489, -5.808], [-1.948, -4.122, -5.768], [-3.89, -5.489, -5.817], [-1.931, 1.396, -5.88], [-7.744, 0.002, -5.804], [-9.659, -4.102, -5.795], [-5.804, -8.208, -3.869], [-3.869, -1.368, -3.869], [-5.804, -2.736, -3.869], [-7.738, -6.84, -3.869], [-9.673, -2.736, -3.869], [-7.738, 4.104, -3.869], [-1.935, -2.736, -3.869], [-3.869, -6.84, -3.869], [-5.804, 2.736, -3.869], [-7.738, -1.368, -3.869], [-3.869, -5.472, -1.935], [-1.935, 1.368, -1.935], [-3.869, 0.0, -1.935], [-5.804, -4.104, -1.935], [-7.738, 0.0, -1.935], [-9.673, -4.104, -1.935], [-7.738, 5.472, -1.935], [-1.935, -4.104, -1.935], [-7.738, -5.472, -1.935], [-5.804, 1.368, -1.935], [-1.935, -2.736, 0.0], [-3.869, -6.84, 0.0], [-5.804, -8.208, 0.0], [-3.869, -1.368, 0.0], [-5.804, 2.736, 0.0], [-7.738, -1.368, 0.0], [-9.673, -2.736, 0.0], [-7.738, 4.104, 0.0], [-5.804, -2.736, 0.0], [-7.738, -6.84, 0.0], [-7.738, 5.472, 1.935], [-1.935, -4.104, 1.935], [-3.869, -5.472, 1.935], [-1.935, 1.368, 1.935], [-7.738, -5.472, 1.935], [-5.804, 1.368, 1.935], [-7.738, 0.0, 1.935], [-9.673, -4.104, 1.935], [-3.869, 0.0, 1.935], [-5.804, -4.104, 1.935], [-9.673, -2.736, 3.869], [-7.738, 4.104, 3.869], [-1.935, -2.736, 3.869], [-3.869, -6.84, 3.869], [-5.804, -2.736, 3.869], [-7.738, -6.84, 3.869], [-5.804, 2.736, 3.869], [-7.738, -1.368, 3.869], [-5.804, -8.208, 3.869], [-3.869, -1.368, 3.869], [-7.724, 0.009, 5.8], [-9.655, -4.095, 5.81], [-7.726, 5.492, 5.778], [-1.929, -4.1, 5.808], [-3.856, 0.002, 5.82], [-5.79, -4.1, 5.814], [-7.73, -5.475, 5.807], [-5.795, 1.377, 5.841], [-3.864, -5.47, 5.794], [-1.928, 1.385, 5.849], [-3.863, -6.853, 7.711], [-7.714, 4.124, 7.688], [-7.756, -6.86, 7.735], [-7.691, -1.378, 7.716], [-3.827, -1.328, 7.785], [-1.898, -2.71, 7.733], [-9.648, -2.713, 7.743], [-5.756, -2.724, 7.753], [-5.81, -8.202, 7.828], [-5.804, 2.704, 7.83], [-3.802, -5.427, 9.577], [-0.035, 0.101, 9.546], [-7.768, -5.446, 9.614], [-7.679, -0.067, 9.672], [-1.83, -4.158, 9.605], [-5.807, -4.16, 9.639], [-3.795, 0.024, 9.766], [-9.691, -4.07, 9.683], [-5.761, 1.331, 9.843], [-1.92, 1.489, 9.888], [-7.768, 4.069, 11.293], [-3.818, -1.686, 11.408], [-3.727, -6.627, 11.565], [-7.761, -1.497, 11.559], [-7.726, -6.743, 11.569], [-1.822, -2.899, 11.585], [-5.835, -2.868, 11.611], [-9.742, -2.777, 11.682], [-5.806, 2.882, 11.684], [-5.687, -7.896, 11.815], [-7.556, 5.034, 13.369], [-3.846, -5.463, 13.652], [-3.877, -1.565, 13.691], [-8.011, -5.721, 13.666], [-7.813, -0.483, 13.66], [-9.933, -4.114, 13.703], [-1.745, -3.94, 13.778], [-5.704, -3.792, 13.83], [-6.172, 3.164, 14.084], [-5.493, 0.097, 14.146], [-1.977, -0.089, 14.163], [-5.327, -7.708, 14.182], [-1.037, -2.045, 15.87], [-3.885, -3.492, 15.972], [-6.433, -1.623, 15.981], [-4.571, -9.747, 15.969], [-9.695, -6.122, 16.009], [-7.208, -7.926, 15.98], [-9.363, -2.905, 15.995], [-9.144, 0.21, 16.046], [-6.768, -4.819, 16.061], [-3.633, -0.196, 16.081], [-6.181, 1.572, 16.11], [-4.254, -6.655, 16.172], [-7.692, 4.945, 17.642], [-2.83, -1.903, 17.681], [-8.021, 1.758, 17.676], [-7.555, -3.102, 17.667], [-10.464, -4.464, 17.682], [-2.517, 1.306, 17.698], [-2.091, -3.557, 17.698], [-8.647, -4.619, 17.686], [-4.665, -1.762, 17.705], [-1.763, -0.372, 17.712], [-4.35, 1.467, 17.701], [-6.941, 3.286, 17.703], [-5.723, -3.271, 17.708], [-5.117, 3.136, 17.722], [-3.477, -8.303, 17.711], [-7.257, 0.064, 17.702], [-7.903, -6.301, 17.714], [-4.983, -4.93, 17.72], [-3.163, -5.083, 17.741], [-8.311, -1.442, 17.724], [-6.089, -6.477, 17.724], [-10.128, -1.295, 17.714], [-5.332, -8.143, 17.751], [-5.437, -0.098, 17.752], [-9.39, -2.964, 19.484], [-4.235, -6.61, 19.501], [-4.56, -9.807, 19.485], [-1.014, -2.041, 19.479], [-9.069, 0.234, 19.49], [-6.819, -4.782, 19.49], [-7.15, -7.981, 19.492], [-3.592, -0.225, 19.481], [-3.909, -3.413, 19.486], [-9.733, -6.148, 19.478], [-6.182, 1.601, 19.489], [-6.49, -1.596, 19.501], [-8.645, -4.634, 21.227], [-3.484, -8.284, 21.234], [-7.679, 4.94, 21.227], [-8.002, 1.751, 21.233], [-8.323, -1.444, 21.233], [-6.068, -6.458, 21.233], [-2.521, 1.293, 21.23], [-2.839, -1.898, 21.229], [-3.162, -5.091, 21.237], [-5.102, 3.119, 21.235], [-5.419, -0.074, 21.237], [-5.74, -3.268, 21.234], [-7.569, -3.112, 21.233], [-10.145, -1.289, 21.234], [-10.469, -4.476, 21.228], [-6.925, 3.277, 21.23], [-7.245, 0.083, 21.232], [-4.988, -4.933, 21.234], [-5.312, -8.128, 21.238], [-1.767, -0.375, 21.236], [-2.086, -3.564, 21.23], [-7.893, -6.301, 21.233], [-4.345, 1.45, 21.229], [-4.664, -1.741, 21.233], [-9.395, -2.961, 22.994], [-4.235, -6.609, 22.988], [-4.558, -9.797, 22.991], [-1.011, -2.046, 22.993], [-9.072, 0.234, 22.988], [-6.816, -4.784, 22.989], [-7.141, -7.977, 22.987], [-3.591, -0.224, 22.995], [-3.916, -3.417, 22.991], [-9.718, -6.152, 22.991], [-6.173, 1.596, 22.99], [-6.494, -1.593, 22.993], [-8.642, -4.633, 24.744], [-3.485, -8.281, 24.752], [-7.677, 4.942, 24.747], [-8.0, 1.751, 24.753], [-8.322, -1.442, 24.753], [-6.063, -6.458, 24.747], [-2.519, 1.292, 24.746], [-2.838, -1.899, 24.753], [-3.16, -5.09, 24.75], [-5.098, 3.118, 24.743], [-5.422, -0.076, 24.754], [-5.741, -3.266, 24.75], [-7.566, -3.111, 24.754], [-10.145, -1.284, 24.749], [-10.468, -4.477, 24.749], [-6.923, 3.275, 24.751], [-7.245, 0.081, 24.742], [-4.986, -4.933, 24.752], [-5.31, -8.123, 24.743], [-1.763, -0.375, 24.75], [-2.083, -3.565, 24.75], [-7.888, -6.299, 24.749], [-4.344, 1.45, 24.744], [-4.667, -1.744, 24.752], [-9.395, -2.961, 26.499], [-4.229, -6.605, 26.491], [-4.558, -9.798, 26.487], [-1.006, -2.049, 26.5], [-9.072, 0.231, 26.499], [-6.81, -4.786, 26.499], [-7.14, -7.974, 26.477], [-3.592, -0.23, 26.492], [-3.91, -3.42, 26.492], [-9.716, -6.144, 26.488], [-6.178, 1.601, 26.489], [-6.504, -1.594, 26.499]]}}], "notes_on_the_results": {"notes": ["in cell 1 the two interfaces together are rich in the semiconductor's anions, as the search could choose among a face's endings and add atoms; a real contact with fewer to draw on could have another barrier", "the search could add or remove atoms at the chemical potentials given, as if from a reservoir, and the interface energy includes what that gained; had the two crystals been their only source, with pure elements left over, the same cells would give 2.81 J/m², or less if those elements reacted in turn"]}, "run_times": ["structure search with the learned potential PET-MAD, 7 runs (154 to 305 atoms): 808 to 1,340 s each on 16 vCPUs (AMD EPYC, Intel Xeon).", "r²SCAN relaxation in our DFT code, 3 runs (250 to 305 atoms): 368 to 624 s each on 16 vCPUs (AMD EPYC, Intel Xeon).", "r²SCAN single point in our DFT code (250 atoms): 1,297 s on 16 vCPUs (AMD EPYC).", "r²SCAN single point in our DFT code, 2 runs (298 to 305 atoms): 125 to 275 s each on 60 vCPUs (AMD EPYC)."]}